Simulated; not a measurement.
{"material": "amorphous SiO₂/largely crystalline HfO₂ with an oxide layer of 50% U and 50% Zr", "family": "dipole layers between amorphous silica and largely crystalline hafnia", "design": {"dopant": "U", "codopant": "Zr", "share": 50}, "added_cations_1e14_per_cm2": {"U": 3.63, "Zr": 3.63}, "method": "Learned potentials made this structure. NEP89 quenched the two films, and PET-MAD relaxed them, and then, with every mass set to 25 u, melted the middle of the stack at 5000 K, held it at 3200 K for 4.5 ps, cooled it to 1400 K in 9 ps and then to 100 K, and relaxed it. r²SCAN at 500 eV (PAW, Γ point, dipole correction) then relaxed it for up to 12 steps, towards 0.12 eV/Å. Atoms tagged 0 stayed where the potentials put them, and those tagged 2 moved as one body. The undoped stacks' and crystalline oxides' values were calculated beforehand in the DFT code, with the same PAW files. A threshold shift is the vacuum step of a blank, which is the same stack with a layer of HfO₂, less this stack's.", "check_against_measurements": "This method missed its check: for six elements, differences between mean shifts were 0.32 V off, where 0.25 was allowed and predicting no change gives 0.44. That supports a large change's direction, and not its size. The other quantities are unchecked. No measured shift was compared for U. No measured shift was compared for Zr.", "limits": "There is no silicon channel, gate metal or fixed charge, and the layer was put at the interface by hand. The potentials have no explicit long-range electrostatics. PET-MAD's energies favour large dipoles more than r²SCAN's do, so it probably exaggerates differences between layers. The slab's free faces can set its gap. The melt's height is fixed by an assumed volume for each oxide, which the added thickness mostly repeats.", "note": "This is one small glass. Its step scatters from glass to glass by 0.6 to 1.2 V, depending on the layer, so only the mean of many is a prediction. A state's shares are as the DFT code divides it among the atoms, and another division would give other shares.", "zero_of_the_shifts": "The blank only adds HfO₂ to HfO₂, which should shift nothing, yet its vacuum step lies 0.26 ± 0.05 V from that of the stack with no layer, for an unknown cause. So the zero of these shifts is unsure by about that much, and those from the blank were mostly more negative than the measured ones. This layer's mean shift is negative from the blank and positive from the stack with no layer, so the calculation doesn't show which way it moves a threshold.", "threshold_shift_of_all_cells_V": {"mean": -0.184, "standard_error": 0.067, "cells": 123, "mean_from_the_stack_with_no_layer": 0.084}, "r2SCAN": {"vacuum_step_hafnia_less_silica_eV": -1.448, "slab_gap_eV": 1.508, "highest_filled_state_shares": {"Si": 0.0, "O": 0.95, "Hf": 0.04, "U": 0.0, "Zr": 0.01}, "lowest_empty_state_shares": {"Si": 0.0, "O": 0.1, "Hf": 0.0, "U": 0.9, "Zr": 0.0}, "threshold_shift_V": -0.032, "largest_force_left_eV_per_angstrom": 0.069, "dopants": {"U": {"effective_coordination_number": 5.43, "oxygen_bond_angstrom": 2.071, "share_of_its_oxygens_on_Si": 0.46, "share_of_its_oxygens_on_Hf": 0.38}, "Zr": {"effective_coordination_number": 6.2, "oxygen_bond_angstrom": 2.115, "share_of_its_oxygens_on_Si": 0.16, "share_of_its_oxygens_on_Hf": 0.72}}, "Si_O_Si_bridges": 39, "oxygens_on_one_Si": 18, "O_O_bonds": 0}, "structure_from_the_learned_potentials": {"cell_angstrom": [10.5, 10.5, 30.0], "elements": "Si O Si O O O O O O Si O O Si O O O Si O O O Si O O O Si O O O O O Si O Si Si Si Si Si Si O O O O O Si Si O O O Si O O Si O Si Si O O Si O Si O O O O Si O O O O O Si O O Hf O O O O O O O O Hf Hf O Hf O O Hf O O O O O O O O O Hf Hf Hf Hf Hf Hf Hf O Hf O O O O O Hf Hf Hf Hf O O O Hf O O O Hf O O O Hf O O O O O Hf Hf O O O O Hf O Hf O O U O U Zr Zr O Zr Zr O U O O O O O O O O O O O U O O O O O O", "tags": "0010100110000100011111110000010100001110001101101101011001100100011011102112212211121121212121122212121112211112112122112222112222121221121212211111111111111111111111111111", "positions_angstrom": [[4.132, 8.754, 5.997], [2.688, 8.373, 5.295], [1.047, 9.987, 12.647], [7.721, 10.191, 6.358], [1.909, 6.485, 12.497], [3.812, 10.216, 6.605], [1.936, 1.716, 6.115], [4.18, 2.615, 10.279], [7.913, 3.958, 12.077], [5.612, 3.394, 6.709], [0.353, 2.418, 8.205], [10.269, 0.332, 6.711], [8.254, 7.881, 8.532], [9.314, 2.648, 10.409], [8.756, 3.938, 7.967], [3.432, 5.638, 8.415], [9.342, 2.672, 8.799], [3.78, 10.476, 10.526], [0.996, 8.852, 13.809], [6.731, 2.257, 10.4], [6.609, 4.918, 12.075], [5.796, 4.683, 10.67], [7.928, 1.374, 12.497], [1.352, 6.217, 9.942], [0.407, 1.832, 6.667], [3.043, 1.366, 8.385], [9.001, 9.326, 8.515], [4.945, 4.82, 6.286], [0.233, 7.231, 5.617], [1.571, 9.343, 11.262], [9.237, 6.753, 6.055], [3.384, 7.911, 9.947], [8.638, 3.799, 6.341], [2.546, 6.866, 9.04], [3.883, 5.871, 6.86], [1.753, 7.31, 6.142], [0.793, 5.959, 11.441], [7.985, 2.524, 11.364], [7.766, 1.662, 17.171], [9.83, 2.774, 5.84], [2.514, 5.866, 5.965], [5.71, 3.415, 8.313], [1.799, 1.786, 10.792], [3.182, 9.065, 11.079], [7.04, 8.724, 6.139], [4.671, 0.366, 16.265], [3.675, 8.604, 12.559], [8.46, 1.379, 8.321], [5.574, 3.272, 9.9], [10.078, 2.266, 13.681], [4.424, 7.41, 6.885], [8.374, 7.322, 11.636], [5.634, 8.903, 5.335], [1.265, 4.866, 15.824], [9.175, 0.93, 13.419], [9.16, 6.843, 7.678], [8.917, 5.226, 5.627], [3.161, 1.4, 10.0], [8.012, 7.515, 10.06], [3.354, 1.25, 6.816], [6.888, 8.104, 7.661], [9.854, 6.649, 11.669], [7.098, 3.296, 6.044], [4.581, 2.198, 6.305], [8.854, 0.055, 7.471], [1.904, 3.937, 14.654], [4.962, 2.11, 18.176], [1.863, 7.658, 7.762], [7.168, 6.403, 12.199], [2.592, 10.496, 19.028], [4.178, 1.85, 16.791], [8.114, 7.74, 5.392], [9.256, 1.525, 24.651], [9.595, 3.132, 20.634], [0.114, 8.482, 20.401], [6.447, 1.523, 24.701], [9.257, 5.027, 24.648], [6.187, 7.788, 17.567], [1.517, 3.274, 22.889], [4.012, 8.524, 24.652], [5.6, 10.113, 18.842], [8.21, 7.007, 19.09], [9.06, 0.124, 17.133], [0.051, 10.272, 24.277], [5.406, 1.35, 20.762], [4.078, 3.042, 20.59], [4.007, 1.53, 24.647], [5.817, 3.729, 19.848], [7.885, 1.525, 23.178], [0.201, 1.469, 20.492], [4.048, 6.773, 22.692], [5.276, 8.614, 20.945], [9.263, 8.526, 24.651], [8.174, 3.193, 19.144], [3.204, 4.99, 20.901], [4.004, 5.028, 24.652], [6.446, 5.023, 24.702], [4.042, 3.281, 22.692], [9.105, 3.249, 17.286], [5.301, 6.774, 24.277], [7.091, 5.119, 19.246], [2.636, 5.025, 23.176], [7.867, 8.646, 14.604], [9.625, 6.689, 20.567], [3.894, 6.994, 20.508], [6.767, 3.274, 22.888], [0.054, 6.774, 24.273], [0.105, 3.334, 18.709], [8.74, 0.088, 14.755], [2.582, 1.755, 16.91], [8.168, 1.5, 21.042], [9.293, 3.273, 22.694], [1.6, 4.837, 19.2], [1.336, 1.56, 18.424], [7.884, 5.025, 23.177], [4.076, 10.283, 20.502], [9.296, 10.273, 22.693], [1.198, 5.025, 24.699], [8.524, 8.784, 16.591], [9.501, 10.293, 20.527], [1.197, 1.523, 24.705], [6.454, 8.526, 24.703], [6.771, 10.273, 22.885], [5.297, 3.275, 24.275], [2.56, 3.061, 19.276], [10.076, 0.058, 12.388], [6.772, 6.776, 22.891], [5.304, 10.273, 24.276], [1.52, 10.275, 22.889], [4.047, 10.271, 22.694], [8.162, 5.107, 20.98], [9.297, 6.776, 22.691], [2.949, 1.427, 21.174], [2.64, 8.526, 23.178], [2.633, 1.525, 23.178], [7.944, 5.026, 17.338], [0.242, 4.905, 20.837], [1.523, 6.776, 22.883], [10.187, 4.522, 16.114], [0.047, 3.273, 24.278], [8.638, 6.807, 15.131], [7.889, 8.525, 23.179], [1.204, 8.523, 24.7], [2.75, 8.672, 21.039], [9.475, 6.71, 16.91], [10.364, 1.646, 16.846], [2.556, 7.553, 14.132], [6.652, 1.597, 19.209], [1.616, 8.682, 18.938], [8.15, 8.576, 21.085], [6.715, 8.457, 19.584], [4.07, 4.154, 14.296], [0.081, 10.29, 18.55], [4.873, 8.97, 16.866], [8.287, 8.562, 12.654], [1.097, 6.402, 15.292], [0.686, 4.37, 11.787], [5.674, 6.454, 19.714], [3.101, 8.616, 15.778], [3.734, 8.234, 18.554], [4.628, 2.956, 15.708], [8.086, 10.308, 19.028], [10.297, 5.936, 18.595], [3.298, 3.184, 12.684], [5.707, 4.553, 13.328], [1.412, 2.672, 12.706], [1.926, 0.733, 13.262], [3.847, 6.145, 14.675], [2.068, 4.851, 17.212], [6.003, 8.767, 15.059], [2.079, 6.748, 19.514], [0.449, 7.993, 17.323]]}, "structure_after_r2SCAN": {"cell_angstrom": [10.5, 10.5, 30.0], "elements": "Si O Si O O O O O O Si O O Si O O O Si O O O Si O O O Si O O O O O Si O Si Si Si Si Si Si O O O O O Si Si O O O Si O O Si O Si Si O O Si O Si O O O O Si O O O O O Si O O Hf O O O O O O O O Hf Hf O Hf O O Hf O O O O O O O O O Hf Hf Hf Hf Hf Hf Hf O Hf O O O O O Hf Hf Hf Hf O O O Hf O O O Hf O O O Hf O O O O O Hf Hf O O O O Hf O Hf O O U O U Zr Zr O Zr Zr O U O O O O O O O O O O O U O O O O O O", "tags": "0010100110000100011111110000010100001110001101101101011001100100011011102112212211121121212121122212121112211112112122112222112222121221121212211111111111111111111111111111", "positions_angstrom": [[4.132, 8.754, 5.997], [2.688, 8.373, 5.295], [1.046, 10.005, 12.595], [7.721, 10.191, 6.358], [1.927, 6.501, 12.476], [3.812, 10.216, 6.605], [1.936, 1.716, 6.115], [4.186, 2.65, 10.282], [7.946, 4.053, 12.029], [5.612, 3.394, 6.709], [0.353, 2.418, 8.205], [10.269, 0.332, 6.711], [8.254, 7.881, 8.532], [9.33, 2.674, 10.408], [8.756, 3.938, 7.967], [3.432, 5.638, 8.415], [9.342, 2.672, 8.799], [3.8, 10.496, 10.509], [0.941, 8.873, 13.756], [6.734, 2.311, 10.426], [6.624, 4.983, 12.046], [5.79, 4.733, 10.661], [7.968, 1.491, 12.532], [1.352, 6.224, 9.938], [0.407, 1.832, 6.667], [3.043, 1.366, 8.385], [9.001, 9.326, 8.515], [4.945, 4.82, 6.286], [0.233, 7.231, 5.617], [1.577, 9.36, 11.217], [9.237, 6.753, 6.055], [3.396, 7.912, 9.938], [8.638, 3.799, 6.341], [2.546, 6.866, 9.04], [3.883, 5.871, 6.86], [1.753, 7.31, 6.142], [0.813, 5.931, 11.428], [8.004, 2.598, 11.356], [7.822, 1.673, 17.09], [9.83, 2.774, 5.84], [2.514, 5.866, 5.965], [5.71, 3.415, 8.313], [1.835, 1.805, 10.8], [3.191, 9.087, 11.038], [7.04, 8.724, 6.139], [4.784, 0.548, 16.18], [3.684, 8.647, 12.527], [8.46, 1.379, 8.321], [5.577, 3.311, 9.896], [10.173, 2.325, 13.693], [4.424, 7.41, 6.885], [8.416, 7.315, 11.616], [5.634, 8.903, 5.335], [1.33, 4.896, 15.738], [9.242, 1.017, 13.386], [9.16, 6.843, 7.678], [8.917, 5.226, 5.627], [3.194, 1.422, 9.984], [8.039, 7.483, 10.054], [3.354, 1.25, 6.816], [6.888, 8.104, 7.661], [9.855, 6.56, 11.678], [7.098, 3.296, 6.044], [4.581, 2.198, 6.305], [8.854, 0.055, 7.471], [1.988, 3.984, 14.56], [4.915, 2.142, 18.269], [1.863, 7.658, 7.762], [7.157, 6.479, 12.209], [2.69, 10.548, 18.882], [4.248, 1.978, 16.805], [8.114, 7.74, 5.392], [9.388, 1.556, 24.505], [9.708, 3.209, 20.491], [0.247, 8.513, 20.273], [6.579, 1.554, 24.555], [9.389, 5.058, 24.503], [6.306, 7.907, 17.4], [1.649, 3.305, 22.744], [4.144, 8.555, 24.506], [5.712, 10.177, 18.677], [8.316, 7.053, 18.915], [9.15, 0.162, 17.048], [0.183, 10.303, 24.132], [5.55, 1.369, 20.694], [4.19, 3.067, 20.422], [4.139, 1.561, 24.501], [5.962, 3.77, 19.761], [8.016, 1.556, 23.032], [0.298, 1.53, 20.345], [4.18, 6.804, 22.546], [5.402, 8.652, 20.772], [9.395, 8.557, 24.506], [8.274, 3.25, 19.013], [3.334, 5.025, 20.762], [4.136, 5.059, 24.507], [6.578, 5.054, 24.557], [4.174, 3.312, 22.546], [9.164, 3.284, 17.155], [5.433, 6.805, 24.132], [7.186, 5.169, 19.104], [2.768, 5.056, 23.03], [7.976, 8.706, 14.521], [9.708, 6.757, 20.442], [4.037, 7.013, 20.391], [6.899, 3.306, 22.743], [0.186, 6.805, 24.128], [0.186, 3.42, 18.562], [8.839, 0.136, 14.698], [2.647, 1.879, 16.798], [8.284, 1.545, 20.888], [9.425, 3.304, 22.549], [1.711, 4.903, 19.082], [1.406, 1.62, 18.316], [8.016, 5.056, 23.032], [4.193, 10.338, 20.368], [9.428, 10.304, 22.548], [1.329, 5.056, 24.554], [8.641, 8.811, 16.498], [9.631, 10.331, 20.406], [1.329, 1.554, 24.559], [6.585, 8.557, 24.558], [6.902, 10.304, 22.74], [5.428, 3.306, 24.13], [2.598, 3.111, 19.19], [10.122, 0.179, 12.311], [6.904, 6.807, 22.746], [5.436, 10.304, 24.13], [1.652, 10.306, 22.744], [4.179, 10.302, 22.549], [8.275, 5.157, 20.826], [9.429, 6.807, 22.546], [3.069, 1.453, 21.014], [2.771, 8.557, 23.032], [2.765, 1.556, 23.033], [8.043, 5.071, 17.205], [0.36, 4.982, 20.702], [1.655, 6.807, 22.738], [10.266, 4.542, 16.005], [0.179, 3.304, 24.132], [8.734, 6.864, 15.021], [8.021, 8.556, 23.033], [1.336, 8.554, 24.555], [2.886, 8.705, 20.866], [9.585, 6.782, 16.798], [10.43, 1.685, 16.74], [2.565, 7.609, 14.074], [6.786, 1.653, 19.165], [1.734, 8.734, 18.808], [8.282, 8.579, 20.933], [6.838, 8.514, 19.419], [4.156, 4.212, 14.331], [0.176, 10.328, 18.442], [4.969, 9.111, 16.736], [8.414, 8.597, 12.582], [1.118, 6.438, 15.221], [0.803, 4.336, 11.763], [5.775, 6.515, 19.516], [3.158, 8.729, 15.613], [3.853, 8.347, 18.308], [4.776, 3.168, 15.836], [8.192, 10.323, 18.928], [10.432, 6.039, 18.478], [3.422, 3.075, 12.762], [5.755, 4.586, 13.319], [1.521, 2.658, 12.716], [1.973, 0.703, 13.243], [3.864, 6.198, 14.654], [2.177, 4.885, 17.086], [6.111, 8.907, 14.96], [2.305, 6.795, 19.288], [0.574, 8.079, 17.17]]}, "run_times": ["melt and quench of 2 cells with the learned potential PET-MAD, 64 runs (172 atoms): 4,223 to 6,069 s each on 4 vCPUs (AMD EPYC).", "r²SCAN relaxation, 127 runs (172 atoms): 439 to 5,403 s each on 16 vCPUs (AMD EPYC, Intel Xeon).", "HSE06 single point, 4 runs (172 atoms): 706 to 1,193 s each on 16 vCPUs (AMD EPYC, Intel Xeon)."]}